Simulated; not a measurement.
{"formula": "PbB4O7", "space_group": "Pmn2_1", "property": "electronic permittivity and Born charges", "method": {"name": "HSE06 perturbation theory, with the ions held, on the structure from r²SCAN", "program": "dft", "known_error": "In our tests of HSE06 on 19 crystals without moments, the electronic permittivity was typically 2% from the measured one, and at worst 35% too low."}, "notes": ["The indices and the reflectance, at normal incidence, hold well below the gap and above the vibrations, and the polarisability is by Clausius and Mossotti's relation. A single permittivity is a mean over directions, and the single index and the reflectance follow from the mean electronic permittivity. The principal indices are listed lowest first, and the birefringence is their spread.", "Tensors have x along a and y in the plane of a and b, and a Born tensor is that of the atom at its site's listed position, with a row for each direction of the field. An element's sites are numbered in the structure's order.", "The structure's stability wasn't tested in HSE06.", "The values leave out spin–orbit coupling.", "The remaining notes are on the crystal's structure and ground state.", "The gap in r²SCAN is typically 20 to 30% too narrow, by our tests.", "With spin–orbit coupling a gap in r²SCAN is usually too narrow, so it needn't be nearer the real one than the gap without."], "values": {"electronic_permittivity": 3.6, "refractive_index": 1.9, "principal_refractive_indices": [1.893, 1.897, 1.901], "birefringence": 0.007, "reflectance_below_the_gap": 0.096, "electronic_polarisability_Å3_per_formula_unit": 11.4, "electronic_permittivity_tensor": [[3.58, 0, 0], [0, 3.61, 0], [0, 0, 3.6]], "born_charges_e": [{"site": "Pb", "mean": 3.47, "tensor": [[3.23, 0, 0], [0, 3.69, 0.15], [0, 0.17, 3.5]]}, {"site": "B1", "mean": 2.63, "tensor": [[2.53, 0.13, 0.02], [-0.08, 2.76, 0.13], [0.07, 0.05, 2.61]]}, {"site": "B2", "mean": 2.61, "tensor": [[3.0, -0.21, -0.03], [-0.22, 2.31, 0.08], [-0.07, 0.08, 2.51]]}, {"site": "O1", "mean": -1.98, "tensor": [[-2.48, 0, 0], [0, -1.81, 0.34], [0, 0.33, -1.64]]}, {"site": "O2", "mean": -2.0, "tensor": [[-2.05, -0.1, -0.34], [-0.1, -1.8, -0.4], [-0.25, -0.36, -2.16]]}, {"site": "O3", "mean": -2.09, "tensor": [[-2.16, 0.38, -0.32], [0.48, -2.35, -0.26], [-0.32, -0.2, -1.76]]}, {"site": "O4", "mean": -1.89, "tensor": [[-1.69, -0.38, 0.34], [-0.38, -1.86, -0.17], [0.3, -0.13, -2.12]]}]}, "measured": ["Measured: refractive index 1.935 (at 589 nm, higher of two listed indices)."], "structure": {"cell": {"a": 10.858, "b": 4.46, "c": 4.249}, "sites": [["Pb", "2a", 0, 0.1962, 0], ["B", "4b", 0.1221, 0.6741, 0.4926], ["B", "4b", 0.2485, 0.8233, 0.9653], ["O", "2a", 0, 0.7641, 0.3852], ["O", "4b", 0.1367, 0.7304, 0.8245], ["O", "4b", 0.1446, 0.3609, 0.419], ["O", "4b", 0.2194, 0.872, 0.3197]], "relaxed_in": "r²SCAN", "starting_structure": "a measured one from the Crystallography Open Database"}, "ground_state": {"method": "r²SCAN", "program": "dft", "energy_above_hull_meV_per_atom": 0, "magnetic_order": "none"}, "run_times": {"this_property": ["HSE06 single point (24 atoms, 12 k-points): 10 s on 16 vCPUs (AMD EPYC).", "HSE06 DFPT permittivity and Born charges with their ground state (24 atoms, 12 k-points, further k-points of its own for the field's response): 49 s on 16 vCPUs (AMD EPYC).", "Together these used 16 vCPU-minutes."]}}